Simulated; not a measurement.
{"formula": "Rb2SnI2Cl2", "space_group": "I4/mmm", "property": "electric field gradients and quadrupole couplings", "method": {"name": "r²SCAN+rVV10", "program": "dft", "known_error": "In our tests on 74 crystals, 83 quadrupole couplings of various elements lay typically 10% from the measured ones, and within 25% four times in five, though small ones can be far off."}, "notes": ["The gradients are for atoms at rest. Vzz is the tensor's principal value of largest size. A coupling is the size of eQVzz/h, for the isotope's tabulated quadrupole moment Q (Stone, IAEA, INDC(NDS)-0833, 2021).", "Spin–orbit coupling is left out, which can move the gradients at and beside Sn and I. In our tests it moved some heavy elements' by next to nothing, and Bi's in Bi₂Se₃ by over half.", "The remaining notes are on the crystal's structure and ground state.", "The gap of a halide in r²SCAN+rVV10 is typically 25 to 35% too narrow, by our tests.", "With spin–orbit coupling a gap in r²SCAN+rVV10 is usually too narrow, so it needn't be nearer the real one than the gap without."], "structure": {"cell": {"a": 5.48, "c": 18.259}, "sites": [["Rb", "4e", 0, 0, 0.3716], ["Sn", "2a", 0, 0, 0], ["I", "4e", 0, 0, 0.1721], ["Cl", "4c", 0, 0.5, 0]], "relaxed_in": "r²SCAN+rVV10", "starting_structure": "a calculated one, made by putting other elements into a structure from the Materials Project or the Crystallography Open Database and relaxing it with the learned potential PET-OMat"}, "values": {"sites": {"Rb": {"Vzz_1e21_V_per_m2": -0.18, "asymmetry": 0.0, "isotope": "87Rb", "quadrupole_coupling_size_MHz": 0.58, "highest_NQR_line_MHz": 0.29}, "Sn": {"Vzz_1e21_V_per_m2": -4.76, "asymmetry": 0.0}, "I": {"Vzz_1e21_V_per_m2": 17.4, "asymmetry": 0.0, "isotope": "127I", "quadrupole_coupling_size_MHz": 290, "highest_NQR_line_MHz": 86.9}, "Cl": {"Vzz_1e21_V_per_m2": 9.43, "asymmetry": 0.25, "Vzz_axis": "at right angles to c (towards a neighbouring Sn)", "isotope": "35Cl", "quadrupole_coupling_size_MHz": 18.6, "highest_NQR_line_MHz": 9.41}}}, "ground_state": {"method": "r²SCAN+rVV10", "program": "dft", "energy_above_hull_meV_per_atom": 32, "magnetic_order": "none"}, "notes_on_the_results": {"notes": ["By Löwdin's projections, Cl's p orbital along the axis of Vzz holds 1.68 electrons, and the two across it 1.94 each on average. These counts move charge from anions to cations, so they compare only between sites with like neighbours, and to about 0.03 electron. In our tests such counts followed large changes of a gradient, but not always those of about 10%."]}, "run_times": {"this_property": ["r²SCAN+rVV10 single point with electric field gradients (7 atoms, 147 k-points): 11 s on 4 vCPUs (AMD EPYC).", "r²SCAN+rVV10 single point (7 atoms, 147 k-points): 10 s on 4 vCPUs (AMD EPYC).", "Together these used 84 vCPU-seconds."]}}